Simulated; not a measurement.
{"formula": "YTa3O9", "space_group": "P1", "property": "band gap under pressure", "method": {"name": "r²SCAN, from cells of slightly less and more volume with the shape and atoms relaxed, at 0 K", "program": "dft", "known_error": "In our tests of r²SCAN on nine mostly stiff crystals without moments, the gap's dE/d ln V was on average 1.0 eV from the measured one and its dE/dP 7 meV per GPa, though a soft crystal's error per GPa can be many times that."}, "notes": ["The slopes leave out spin–orbit coupling, which can change them.", "The remaining notes are on the crystal's structure and ground state.", "In a wide-gap oxide of Ti, V, Nb, Ta, Mo or W, the gap in r²SCAN is typically 0 to 15% below the measured edge of absorption, by our tests."], "caution": "Some of these results are doubtful; see the notes after them.", "structure": {"cell": {"a": 5.415, "b": 8.718, "c": 8.772, "alpha": 66.35, "beta": 72.02, "gamma": 72.33}, "sites": [["Y", "1a", 0, 0, 0], ["Y", "1a", 0.3315, 0.3256, 0.0008], ["Ta", "1a", 0.0809, 0.6015, 0.2539], ["Ta", "1a", 0.2448, 0.77, 0.7521], ["Ta", "1a", 0.4, 0.9308, 0.2701], ["Ta", "1a", 0.5833, 0.1103, 0.737], ["Ta", "1a", 0.7252, 0.2799, 0.2524], ["Ta", "1a", 0.8971, 0.452, 0.741], ["O", "1a", 0.011, 0.5223, 0.5004], ["O", "1a", 0.0637, 0.1196, 0.1872], ["O", "1a", 0.1182, 0.5656, 0.7926], ["O", "1a", 0.1219, 0.7132, 0.0014], ["O", "1a", 0.1896, 0.2438, 0.8113], ["O", "1a", 0.2336, 0.8036, 0.2113], ["O", "1a", 0.2676, 0.8567, 0.5075], ["O", "1a", 0.3841, 0.9445, 0.7834], ["O", "1a", 0.4327, 0.4721, 0.2425], ["O", "1a", 0.4975, 0.1366, 0.2618], ["O", "1a", 0.5501, 0.0528, 0.0021], ["O", "1a", 0.5971, 0.6412, 0.7435], ["O", "1a", 0.6628, 0.1905, 0.4962], ["O", "1a", 0.6677, 0.3165, 0.741], ["O", "1a", 0.7405, 0.3536, 0.999], ["O", "1a", 0.7431, 0.7902, 0.2576], ["O", "1a", 0.9167, 0.9646, 0.7592], ["O", "1a", 0.9763, 0.425, 0.2169]], "relaxed_in": "r²SCAN", "starting_structure": "a calculated one from the Alexandria database"}, "values": {"gap_slope_with_pressure_meV_per_GPa": null, "gap_slope_with_log_volume_eV": null, "least_direct_gap_slope_with_log_volume_eV": null, "hydrostatic_bulk_modulus_GPa": 163}, "ground_state": {"method": "r²SCAN", "program": "dft", "energy_above_hull_meV_per_atom": 46, "band_gap_eV": 3.49, "band_gap_with_spin_orbit_eV": 3.43, "magnetic_order": "none"}, "notes_on_the_results": {"notes": ["With 2% less and more volume (steps of 0.02 in ln V), and the shape and atoms relaxed, the pressure changes by +3.24 and −3.27 GPa, which is a bulk modulus of 163 GPa. Each 1% of volume changes a by 0.44%, b by 0.30% and c by 0.20%, and the angles too.", "The r²SCAN gap changes by +92 meV when squeezed and by −102 meV when stretched. Those make no single slope. The squeezed side alone gives a dE/d ln V of −4.59 eV and the stretched side −5.12, and neither counts as a result.", "The least direct gap changes by +89 meV when squeezed and by −74 meV when stretched. Those make no single slope. The squeezed side alone gives a dE/d ln V of −4.43 eV and the stretched side −3.69, and neither counts as a result.", "The remaining notes are on the crystal's structure and ground state.", "Another structure of this formula, one from the Materials Project in space group P2_1/m, lies 45 meV per atom below the crystal."]}, "run_times": {"this_property": ["r²SCAN relaxation in a fixed cell, 11 runs (26 atoms, 120 k-points): from 27 s (1 step) to 1.7 min (6 steps) on 16 vCPUs (AMD EPYC), summing to 14 min.", "r²SCAN single point with band energies, 3 runs (26 atoms, 36 k-points, bands at 36 k-points): 17 to 20 s each on 16 vCPUs (AMD EPYC), summing to 55 s.", "Together these used 3.9 vCPU-hours."]}}